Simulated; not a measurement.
{"formula": "Y5Zn4In", "space_group": "P4/mmm", "property": "Bader charges", "method": {"name": "r²SCAN, with Bader's analysis of the density", "program": "our DFT code", "known_error": "In our tests on over 100 crystals, our DFT code's and VASP's mean charges of an element differed by 0.01 e in the median, and by about 0.3 e at most, in perchlorates, where our DFT code's match a calculation with all the electrons."}, "notes": ["A Bader charge is not an oxidation state: in a salt it's usually smaller, and in an alloy it also counts how the atoms share the space.", "Our own script averages the atoms' charges, and gives any maximum of the density on a bond between two like atoms of a non-metal or metalloid to those atoms.", "Electrons between the atoms, as in an electride, count as an atom's unless the density has a maximum there."], "structure": {"cell": {"a": 3.582, "c": 18.237}, "sites": [["Y", "1a", 0, 0, 0], ["Y", "2g", 0, 0, 0.1942], ["Y", "2g", 0, 0, 0.3875], ["Zn", "2h", 0.5, 0.5, 0.0982], ["Zn", "2h", 0.5, 0.5, 0.2896], ["In", "1d", 0.5, 0.5, 0.5]], "relaxed_in": "r²SCAN", "starting_structure": "a calculated one from the Alexandria database"}, "values": {"mean_charges_e": {"Y": 1.47, "Zn": -1.48, "In": -1.44}, "mean_basin_volumes_Å3": {"Y": 17.8, "Zn": 27.7, "In": 34.3}}, "ground_state": {"method": "r²SCAN", "program": "our DFT code", "energy_above_hull_meV_per_atom": 9, "magnetic_order": "none"}, "run_times": {"this_property": ["Our DFT code, r²SCAN single point with Bader charges (10 atoms, 392 k-points): 30 s on 4 vCPUs (AMD EPYC)."]}}